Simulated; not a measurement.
{"formula": "PbUSn2S6", "space_group": "R3", "property": "Mössbauer parameters", "of": {"nucleus": "119Sn"}, "method": {"name": "r²SCAN+rVV10", "program": "dft", "known_error": "In our tests its isomer shifts missed 27 measured ones by 0.12 mm/s on average, and its splittings were typically a quarter off, and too large for tin(II)."}, "notes": ["The parameters are for atoms at rest. Velocities are for the γ ray of 23.87 keV. The splitting has the sign of eQVzz, for the excited level's tabulated quadrupole moment Q of −132 mb (Stone, IAEA, INDC(NDS)-0833, 2021). A site's number counts its element's sites in the structure's order.", "The isomer shift is against CaSnO₃ or SnO₂, from the density at the nucleus by a straight line that is fitted to the measured shifts of 27 sites. How well it ranks similar crystals hasn't been tested.", "Spin–orbit coupling is left out, which can move the gradients at and beside Pb, U and Sn. In our tests it moved some heavy elements' by next to nothing, and Bi's in Bi₂Se₃ by over half.", "The remaining notes are on the crystal's structure and ground state.", "The ground state's two gaps alone don't show whether spin–orbit coupling has inverted the bands.", "Without spin–orbit coupling, the gap in r²SCAN+rVV10 of a compound of Pb, Bi or Po can be far wider than the real one, as it is in PbTe and Bi₂Te₃.", "With spin–orbit coupling a gap in r²SCAN+rVV10 is usually too narrow, unless the bands are inverted, so it needn't be nearer the real one than the gap without."], "structure": {"cell": {"a": 7.084, "c": 18.195}, "sites": [["Pb", "3a", 0, 0, 0], ["U", "3a", 0, 0, 0.4869], ["Sn", "3a", 0, 0, 0.2854], ["Sn", "3a", 0, 0, 0.7961], ["S", "9b", 0.0033, 0.3793, 0.2241], ["S", "9b", 0.0155, 0.7244, 0.3958]], "relaxed_in": "r²SCAN+rVV10", "starting_structure": "a calculated one from the Alexandria database"}, "values": {"sites": {"Sn1": {"isomer_shift_mm_per_s": 3.77, "quadrupole_splitting_mm_per_s": 0.08, "Vzz_1e21_V_per_m2": -0.92, "asymmetry": 0, "Vzz_axis": "along c"}, "Sn2": {"isomer_shift_mm_per_s": 3.54, "quadrupole_splitting_mm_per_s": 0.13, "Vzz_1e21_V_per_m2": -1.6, "asymmetry": 0, "Vzz_axis": "along c"}}, "mean_isomer_shift_mm_per_s": 3.65}, "ground_state": {"method": "r²SCAN+rVV10", "program": "dft", "energy_above_hull_meV_per_atom": 153, "magnetic_order": "none"}, "notes_on_the_results": {"notes": ["By Löwdin's projections, Sn1's valence shell holds 1.86 s and 1.57 p electrons, of which the p orbital along the axis of Vzz holds 0.52 electrons, and the two across it 0.52 each on average; Sn2's valence shell holds 1.79 s and 1.64 p electrons, of which the p orbital along the axis of Vzz holds 0.56 electrons, and the two across it 0.54 each on average. These counts move charge from anions to cations, so they compare only between sites with like neighbours, and to about 0.03 electron. In our tests an imbalance of under 0.2 electron followed the gradient poorly. In a few test crystals an s electron was worth about +3.6 mm/s of shift, and a p electron −0.4."]}, "run_times": {"this_property": ["r²SCAN+rVV10 single point with electric field gradients (10 atoms, 162 k-points): 68 s on 4 vCPUs (Intel Xeon).", "r²SCAN+rVV10 single point (10 atoms, 162 k-points): 68 s on 4 vCPUs (Intel Xeon).", "Together these used 9.1 vCPU-minutes."]}}